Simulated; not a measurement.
{"formula": "CaGa2As2", "space_group": "R-3m", "property": "quasiparticle band gap", "method": {"name": "G₀W₀ from HSE06, without phonons or spin–orbit coupling, but for the values that name the coupling", "program": "dft", "known_error": "In our tests on six crystals whose gaps in r²SCAN are too narrow to start from, G₀W₀ from HSE06 without spin–orbit coupling was 0.1 to 0.5 eV wider than the measured gap."}, "notes": ["For the gap with spin–orbit coupling, each band edge is moved as the coupling moves it in r²SCAN.", "The DFT code gives the quasiparticle levels, and our own scripts extrapolate them in plane waves and k-points and interpolate them onto a denser mesh of k-points.", "Coordinates of k are in the reciprocal axes of the conventional cell."], "values": {"band_gap_eV": 0.7, "gap_type": "indirect, but nearly direct", "valence_top_at": "zone-boundary point k = (0, 0, 1.5)", "conduction_bottom_at": "zone-boundary point k = (0.5, 0, 0.5)", "least_direct_gap_eV": 0.75, "least_direct_gap_at": "zone-boundary point k = (0, 0, 1.5)", "numerical_error_eV": 0.11, "quasiparticle_weight_at_valence_top": 0.77, "quasiparticle_weight_at_conduction_bottom": 0.78, "gap_between_the_same_states_in_HSE06_eV": 0.4, "gap_between_the_same_states_with_bare_exchange_eV": 4.7, "band_gap_with_spin_orbit_eV": 0.69, "least_direct_gap_with_spin_orbit_eV": 0.75}, "structure": {"cell": {"a": 3.987, "c": 24.966}, "sites": [["Ca", "3a", 0, 0, 0], ["Ga", "6c", 0, 0, 0.4513], ["As", "6c", 0, 0, 0.2564]], "relaxed_in": "r²SCAN", "starting_structure": "a calculated one from the Materials Project"}, "ground_state": {"method": "r²SCAN", "program": "dft", "energy_above_hull_meV_per_atom": 0, "band_gap_eV": 0.18, "magnetic_order": "none"}, "notes_on_the_results": {"notes": ["On 128 k-points, with the screening and the empty bands cut off at 100 eV, G₀W₀'s gap is an unconverged 0.61 eV. Extrapolating the mesh, from 50 and 128 points, changes that by +0.04 eV. Extrapolating the basis, by runs with harder PAW files and cutoffs of up to 400 eV on a coarser mesh, and by a remainder that is fitted to higher cutoffs in small cells, changes it by +0.04 eV. The numerical error is about ±0.11 eV, mostly from carrying the basis's effect from the coarser mesh to the edge states.", "Spin–orbit coupling changes r²SCAN's gap by under 0.02 eV.", "With the coupling, r²SCAN's least direct gap is 0.22 eV. Its bands are taken not to be inverted, since the states on the gap's two sides don't exchange their weights on the elements."]}, "run_times": {"this_property": ["G₀W₀@HSE06 quasiparticle energies with their ground state, 2 runs (5 atoms, 293 bands, 100 eV screening cutoff): 6 s (4 k-points) and 29 s (50 k-points) on 4 vCPUs (AMD EPYC).", "G₀W₀@HSE06 quasiparticle energies with their ground state, 4 runs (5 atoms): from 12 s (4 k-points, 593 bands, 165 eV screening cutoff) to 31 s (4 k-points, 2,123 bands, 400 eV screening cutoff) on 16 vCPUs (AMD EPYC), summing to 76 s.", "r²SCAN single point with band energies, 2 runs (5 atoms): 4 s (196 k-points, bands at 8 k-points) and 7 s (242 k-points, bands at 24 k-points) on 4 vCPUs (Intel Xeon).", "r²SCAN+SOC single point with band energies, 2 runs (5 atoms, 196 k-points): 8 s (bands at 8 k-points) and 15 s (with a search for the band edges over many further k-points) on 4 vCPUs.", "Together these used 25 vCPU-minutes."]}}